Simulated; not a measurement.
{"formula": "NaIn2VF6", "space_group": "R-3m", "property": "band gap", "method": {"name": "HSE06, without phonons or spin–orbit coupling", "program": "dft", "known_error": "In our tests on 44 magnetic insulators of 3d metals, HSE06 missed the measured gap, mostly an edge of absorption, by 0.7 eV on average, and was usually too wide."}, "notes": ["The least direct gap is taken within one spin.", "Excitations within a partly filled d shell can absorb light far below this gap.", "HSE06 with spin–orbit coupling isn't set up here for magnets.", "Spin–orbit coupling, which is left out, may change this gap.", "Coordinates of k are in the reciprocal axes of the conventional cell.", "The remaining notes are on the crystal's structure and ground state.", "r²SCAN+U can choose the wrong magnetic order, or give one to a crystal that really has none."], "caution": "The crystal's structure or ground state is in some doubt; see the notes after the results.", "structure": {"cell": {"a": 5.933, "c": 14.936}, "sites": [["Na", "3a", 0, 0, 0], ["In", "6c", 0, 0, 0.2425], ["V", "3b", 0, 0, 0.5], ["F", "18h", 0.157, 0.843, 0.5735]], "relaxed_in": "r²SCAN+U (U = 1 eV on V)", "starting_structure": "a calculated one from the Alexandria database"}, "values": {"band_gap_eV": 3.28, "gap_type": "indirect", "valence_top_at": "zone-boundary point k = (0, 0.5, 1)", "conduction_bottom_at": "Γ", "least_direct_gap_eV": 3.4, "least_direct_gap_at": "zone-boundary point k = (0, 0.5, 1)", "band_gap_with_spin_orbit_eV": null, "sizes_of_the_largest_moments_within_atomic_spheres_μB": {"V": 1.55}}, "ground_state": {"method": "r²SCAN+U", "program": "dft", "energy_above_hull_meV_per_atom": 50, "band_gap_eV": 1.71, "magnetic_order": "ferromagnetic", "kind_of_order_is_decided_in_this_method": false}, "notes_on_the_results": {"notes": ["Both edges belong to the majority spin.", "The remaining notes are on the crystal's structure and ground state.", "The crystal's relaxation began in space group C2/m with 10 atoms in the primitive cell, and ended within 0.03 Å of the higher symmetry of space group R-3m.", "The magnetic order is undecided, since the lowest states are too close to rank with confidence.", "The gap depends on the order: in r²SCAN+U and on the same k-points, another state, with opposed spins and no net moment, has a gap that is 0.07 eV wider."]}, "run_times": {"this_property": ["HSE06 single point with band energies (10 atoms, 48 k-points, bands at 5 k-points, spin-polarised): 49 s on 16 vCPUs (AMD EPYC)."]}}